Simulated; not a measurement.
{"subject": "A step of wet etching: the Si–Si bond of SiH₂(SiH₃)–SiH₃, attacked in water by HF₂⁻, with 1 further water molecule", "context": "The cluster is a free molecule that stands for one site of silicon, with no lattice to hold it. The etchant is met in buffered and dilute HF. Clusters and etchants are crossed systematically, so this needn't be a workable etch, and one step's rate isn't a film's etch rate.", "cluster_smiles": "[SiH3][SiH2:1][SiH3:2]", "etchant_smiles": "[F-:3].F", "numbered_atoms": "1 is the centre, 2 leaves it, and 3 or an atom like it attacks. Protons on N, O, S and halogens are free to move, so the names are of the starting forms.", "total_charge": -1, "method": {"search": "A learned potential (OrbMol-v2), with a correction for the solvent that we fitted to DFT, searched at random for the complexes, intermediates and saddles, with protons passing directly or by way of the other molecules. It kept only paths on which the named etchant breaks the named bond, though a water may bind the centre too, and which leave the cluster's other bonds whole. So an attack by another of the molecules, on another bond or on a capping group may be faster. Most of that search ran on a quicker network that we taught to copy the potential, which then refined the lowest. All structures are closed shells, so no path by way of radicals, or of the solid's own electrons and holes, was searched.", "structures_and_vibrations": "B3LYP-D4 in PySCF, in a C-PCM continuum of water with SMD's radii (but at least 2 Å for metals), then converged the lowest candidates, followed each saddle downhill to both its ends by relaxations in short steps, and gave the vibrations, by differences of its forces. Its basis is def2-SVP on H to F, and def2-TZVP on heavier atoms without the main groups' f functions, with diffuse functions on N, chalcogens and halogens. Every structure, vibration and energy here is from DFT or beyond. ", "energies": "Final energies are single points by PySCF, in the def2-TZVPD basis with density fitting, in SMD's continuum of water at 25 °C, with SMD18's radii for Br and I and at least 2 Å for each metal. Elements past Kr have def2's scalar-relativistic core potentials, and there is no other relativity, no spin–orbit coupling and no counterpoise correction. The second continuum is C-PCM, with 1.2 times the van der Waals radii (1.32 Å for H, and at least 2.4 Å for metals) and no surface tensions. The values in a vacuum are on the same structures. There most ions with two or more negative charges don't bind their last electrons, which only the basis holds in. CCSD(T) is a composite estimate of its basis limit in a vacuum, with ωB97M-V's solvation energy added: Hartree–Fock in quadruple zeta, MP2's correlation extrapolated from triple and quadruple zeta (both by PySCF), and Psi4's DLPNO-CCSD(T) less its local MP2 in triple zeta, with its normal cut-offs, but for a tight one on pairs and looser ones on triples. The bases are jun-cc-pV(n+d)Z for H, B to F and Al to Cl, cc-pwCVnZ for the d block, and aug-cc-pwCVnZ less its highest diffuse shell for the heavier p block, with core potentials from Cu on. The d block's outer cores and the heavier p block's d shells are correlated, and other cores are frozen. On 14 small reactions of ours, the local approximation was 0.014 eV (0.6% of their mean size) from canonical CCSD(T) on average, and at most 0.04 eV (3%), and bound every complex a little too weakly.", "charges_and_bond_orders": "Charges, Wiberg's bond orders (both in intrinsic atomic orbitals) and frontier levels are ωB97M-V's in SMD. Atoms are numbered by their lines in that point's own structure, and angles are in degrees.", "free_energies": "A free energy adds to each method's energy the zero-point and thermal terms of a rigid rotor and harmonic oscillator, with Grimme's free-rotor entropy for soft modes, at 1 mol/L. Each state is the lowest arrangement that was found for it, with no symmetry number or entropy of conformers, so values are for one bond. Changes of conformer and of hydrogen bonds, the moves of protons away from an intermediate's centre or within the reactants' and products' complexes, and a metal's uptake of water are all taken to be fast.", "barriers_and_rates": "The barrier is the largest rise in free energy along the path, from the separate reactants, their complex, or any intermediate that is reached before that rise's top. B3LYP-D4, with estimated thermal terms, judges which minima off the path are so reached. But where such a minimum seemed deep enough to raise the barrier, and its way in lay within about 30 kJ/mol of that top, ωB97M-V at 25 °C settles it for all methods. Every method's barrier is along the path that is lowest by ωB97M-V, which needn't be its own lowest. Rates are Eyring's, with no tunnelling or recrossing. The continuum is that of pure water at 25 °C at every temperature, which is a rough stand-in for a hot or concentrated bath, and its own entropy is counted in the energy. Bringing molecules together costs a gas's entropy here, so a barrier from the separate reactants probably grows too fast with temperature, by roughly 15 kJ/mol in 100 K, and these rates give no reliable activation energy."}, "known_errors": "These calculations missed their check against measurements, in every method. On 31 measured rates of molecules in water, ωB97M-V's barriers are 13 kJ/mol (17%) off on average, which is over a hundredfold in rate. It orders 49 of 53 clearly different pairs of molecules' rates rightly, but its differences are about as far off as the measured ones are large. Against 19 etch rates of Si, Ge and their compounds, each taken as one site's barrier, it's 27 kJ/mol (30%) off, and orders only 16 of 21 clear pairs rightly, so it doesn't predict selectivities. Its 22 activation energies are 30 kJ/mol (51%) too low on average. No molecule tested an oxidation, fluoride's attack on Si, or any bond of Si or Ge but Si–O, and nothing tested HfO₂, ZrO₂, a low-k film or any III–V compound but AlN. For Si–Si and Si–H bonds, ωB97M-V's barriers are 4 kJ/mol (5%) off on average against five etch rates of silicon, in baths with no oxidant. The continuum alone hydrates a small ion too weakly, so with few waters the separate reactants lie too high, by tens of kJ/mol where there are none, and the levels above them are too low. The barrier can still be much higher, with so little water to carry a proton or hydrate the group that leaves. In our own tests, three new searches in place of the one, with an earlier and less thorough way of following them up, moved 102 barriers by 4 kJ/mol (6%) on average, 13 of them by over 10, and by at most 26. Converging and vibrating the structures again in a triple-zeta basis on every atom moved 21 smaller cases' barriers by 1.2 kJ/mol (1.4%) on average, and by at most 4. The forces leave out the grid's response. Adding it, on a finer grid, moved 34 structures' free energies by 0.3 kJ/mol on average (0.4% of a typical barrier), and by at most 3.", "separate_reactants": {"about": "The zero of every level is the cluster alone at 1 mol/L, and the etchant together with its waters at 1 mol/L, each in the continuum.", "cluster": {"centre": "Si2", "centre's_charge": 0.2, "centre's_neighbours": [{"atoms": "Si2–Si3", "group": "SiH₃, which leaves", "length_ang": 2.348, "bond_order": 1.01, "charge": 0.4}, {"atoms": "Si2–Si1", "group": "SiH₃", "length_ang": 2.347, "bond_order": 1.01, "charge": 0.4, "angle_from_the_leaving_atom": 111}, {"atoms": "Si2–H7", "group": "H", "length_ang": 1.489, "bond_order": 0.96, "charge": -0.11, "angle_from_the_leaving_atom": 110}, {"atoms": "Si2–H8", "group": "H", "length_ang": 1.489, "bond_order": 0.96, "charge": -0.11, "angle_from_the_leaving_atom": 110}], "highest_filled_eV": -9.796, "lowest_empty_eV": 1.121}, "etchant_with_its_waters": {"molecules": "HF₂⁻ + H₂O", "highest_filled_eV": -11.22, "imaginary_modes_counted_as_real_per_cm": ["16i"]}}, "mechanism": "associative: the centre takes a new group, and the bond breaks afterwards", "lowest_path_found": [{"point": "the reactants' complex", "molecules": "Si₃H₈ + HF₂⁻ + H₂O", "free_energy_at_25_C_kJ_per_mol": {"ωB97M-V": 34.0, "PBE0-D3(BJ)": 35.2, "r²SCAN-D4": 32.8, "LC-ωPBE-D3(BJ)": 35.1, "CCSD(T)": 35.8, "ωB97M-V in C-PCM": 37.9}, "energy_without_thermal_terms_by_ωB97M-V_kJ_per_mol": -13.2, "centre": "Si2", "centre's_charge": 0.19, "centre's_neighbours": [{"atoms": "Si2–Si3", "group": "SiH₃, which leaves", "length_ang": 2.347, "bond_order": 1.01, "charge": 0.4}, {"atoms": "Si2–Si1", "group": "SiH₃", "length_ang": 2.347, "bond_order": 1.01, "charge": 0.4, "angle_from_the_leaving_atom": 110}, {"atoms": "Si2–H10", "group": "H", "length_ang": 1.487, "bond_order": 0.96, "charge": -0.11, "angle_from_the_leaving_atom": 110}, {"atoms": "Si2–H11", "group": "H", "length_ang": 1.49, "bond_order": 0.96, "charge": -0.11, "angle_from_the_leaving_atom": 109}]}, {"point": "saddle 1", "what": "Between the two ends of its descents, Si2–F5 forms.", "unstable_mode_per_cm": "92i", "that_mode_mostly_changes": ["Si2–F5"], "free_energy_at_25_C_kJ_per_mol": {"ωB97M-V": 66.0, "PBE0-D3(BJ)": 70.9, "r²SCAN-D4": 65.1, "LC-ωPBE-D3(BJ)": 74.0, "CCSD(T)": 75.3, "ωB97M-V in C-PCM": 64.2}, "energy_without_thermal_terms_by_ωB97M-V_kJ_per_mol": 13.4, "centre": "Si2", "centre's_charge": 0.32, "centre's_neighbours": [{"atoms": "Si2–Si3", "group": "SiH₃, which leaves", "length_ang": 2.339, "bond_order": 1.0, "charge": 0.39}, {"atoms": "Si2–Si1", "group": "SiH₃", "length_ang": 2.34, "bond_order": 1.0, "charge": 0.38, "angle_from_the_leaving_atom": 118}, {"atoms": "Si2–F5", "group": "F", "length_ang": 2.192, "bond_order": 0.15, "charge": -0.72, "hydrogen_bonds_accepted": 1, "angle_from_the_leaving_atom": 86}, {"atoms": "Si2–H10", "group": "H", "length_ang": 1.485, "bond_order": 0.94, "charge": -0.14, "angle_from_the_leaving_atom": 119}, {"atoms": "Si2–H11", "group": "H", "length_ang": 1.539, "bond_order": 0.83, "charge": -0.23, "angle_from_the_leaving_atom": 95}]}, {"point": "intermediate 1", "what": "an adduct", "molecules": "Si₃H₈F⁻ + HF + H₂O", "free_energy_at_25_C_kJ_per_mol": {"ωB97M-V": 61.8, "PBE0-D3(BJ)": 67.0, "r²SCAN-D4": 61.7, "LC-ωPBE-D3(BJ)": 71.3, "CCSD(T)": 70.5, "ωB97M-V in C-PCM": 59.8}, "energy_without_thermal_terms_by_ωB97M-V_kJ_per_mol": 8.3, "centre": "Si2", "centre's_charge": 0.37, "centre's_neighbours": [{"atoms": "Si2–Si3", "group": "SiH₃, which leaves", "length_ang": 2.343, "bond_order": 0.98, "charge": 0.36}, {"atoms": "Si2–Si1", "group": "SiH₃", "length_ang": 2.342, "bond_order": 0.98, "charge": 0.36, "angle_from_the_leaving_atom": 118}, {"atoms": "Si2–F5", "group": "F", "length_ang": 2.0, "bond_order": 0.22, "charge": -0.69, "hydrogen_bonds_accepted": 1, "angle_from_the_leaving_atom": 90}, {"atoms": "Si2–H10", "group": "H", "length_ang": 1.49, "bond_order": 0.93, "charge": -0.15, "angle_from_the_leaving_atom": 121}, {"atoms": "Si2–H11", "group": "H", "length_ang": 1.559, "bond_order": 0.79, "charge": -0.27, "angle_from_the_leaving_atom": 91}]}, {"point": "saddle 2", "what": "Between the two ends of its descents, Si2–Si3 breaks, H15 moves from F5 to O6 and H16 moves from O6 to Si3.", "unstable_mode_per_cm": "1279i", "that_mode_mostly_changes": ["O6–H16", "Si3–H16"], "free_energy_at_25_C_kJ_per_mol": {"ωB97M-V": 109.0, "PBE0-D3(BJ)": 115.1, "r²SCAN-D4": 101.7, "LC-ωPBE-D3(BJ)": 125.0, "CCSD(T)": 122.7, "ωB97M-V in C-PCM": 105.7}, "energy_without_thermal_terms_by_ωB97M-V_kJ_per_mol": 75.5, "centre": "Si2", "centre's_charge": 0.89, "centre's_neighbours": [{"atoms": "Si2–Si3", "group": "SiH₃, which leaves", "length_ang": 3.514, "bond_order": 0.07, "charge": -0.0}, {"atoms": "Si2–Si1", "group": "SiH₃", "length_ang": 2.35, "bond_order": 0.98, "charge": 0.36, "angle_from_the_leaving_atom": 88}, {"atoms": "Si2–F4", "group": "F", "length_ang": 1.653, "bond_order": 0.58, "charge": -0.6, "hydrogen_bonds_accepted": 0, "angle_from_the_leaving_atom": 162}, {"atoms": "Si2–H10", "group": "H", "length_ang": 1.481, "bond_order": 0.91, "charge": -0.16, "angle_from_the_leaving_atom": 59}, {"atoms": "Si2–H11", "group": "H", "length_ang": 1.478, "bond_order": 0.92, "charge": -0.16, "angle_from_the_leaving_atom": 79}], "other_changing_bonds": [{"atoms": "Si3–H16", "length_ang": 1.857, "bond_order": 0.53}, {"atoms": "F5–H15", "length_ang": 1.113, "bond_order": 0.43}, {"atoms": "O6–H15", "length_ang": 1.242, "bond_order": 0.41}, {"atoms": "O6–H16", "length_ang": 1.236, "bond_order": 0.39}]}, {"point": "the products' complex", "molecules": "Si₂H₅F₂⁻ + SiH₄ + H₂O", "free_energy_at_25_C_kJ_per_mol": {"ωB97M-V": -70.3, "PBE0-D3(BJ)": -37.2, "r²SCAN-D4": -53.2, "LC-ωPBE-D3(BJ)": -48.9, "CCSD(T)": -59.3, "ωB97M-V in C-PCM": -65.9}, "energy_without_thermal_terms_by_ωB97M-V_kJ_per_mol": -119.7, "centre": "Si2", "centre's_charge": 0.97, "centre's_neighbours": [{"atoms": "Si2–Si3", "group": "SiH₄, which leaves", "length_ang": 4.397, "bond_order": 0, "charge": 0.57}, {"atoms": "Si2–Si1", "group": "SiH₃", "length_ang": 2.355, "bond_order": 0.95, "charge": 0.3}, {"atoms": "Si2–F4", "group": "F", "length_ang": 1.84, "bond_order": 0.37, "charge": -0.66, "hydrogen_bonds_accepted": 1}, {"atoms": "Si2–F5", "group": "F", "length_ang": 1.759, "bond_order": 0.43, "charge": -0.69, "hydrogen_bonds_accepted": 0}, {"atoms": "Si2–H10", "group": "H", "length_ang": 1.489, "bond_order": 0.9, "charge": -0.2}, {"atoms": "Si2–H11", "group": "H", "length_ang": 1.488, "bond_order": 0.9, "charge": -0.21}]}], "barrier": {"at_25_C_kJ_per_mol": {"ωB97M-V": 109.0, "PBE0-D3(BJ)": 115.1, "r²SCAN-D4": 101.7, "LC-ωPBE-D3(BJ)": 125.0, "CCSD(T)": 122.7, "ωB97M-V in C-PCM": 105.7}, "range_over_the_methods_kJ_per_mol": 23.3, "that_range_as_percent_of_ωB97M-V's_barrier": 21, "by_ωB97M-V_it_runs": "from the separate reactants to saddle 2", "its_parts_by_ωB97M-V_kJ_per_mol": {"energy_in_a_vacuum": 7.2, "the_continuum": 68.3, "zero_point_energy": -11.5, "thermal_enthalpy": 1.1, "minus_T_times_entropy": 43.8}, "the_same_rise_by_the_structures'_B3LYP-D4_kJ_per_mol": 121.1}, "rates": [{"celsius": 25, "barrier_by_ωB97M-V_kJ_per_mol": 109.0, "log10_of_the_rate_per_second_with_1_mol_per_L_of_etchant": {"ωB97M-V": -6.3, "PBE0-D3(BJ)": -7.4, "r²SCAN-D4": -5.0, "LC-ωPBE-D3(BJ)": -9.1, "CCSD(T)": -8.7, "ωB97M-V in C-PCM": -5.7}, "log10_of_the_dilute_rate_constant_from_the_separate_reactants_by_ωB97M-V_L_per_mol_s": -6.3}, {"celsius": 80, "barrier_by_ωB97M-V_kJ_per_mol": 117.5, "log10_of_the_rate_per_second_with_1_mol_per_L_of_etchant": {"ωB97M-V": -4.5, "PBE0-D3(BJ)": -5.4, "r²SCAN-D4": -3.4, "LC-ωPBE-D3(BJ)": -6.9, "CCSD(T)": -6.5, "ωB97M-V in C-PCM": -4.0}}], "net_reaction": {"about": "That bond's reaction with the neutral reagent, between separate molecules in the continuum with no explicit water, each at 1 mol/L but for water, which is pure. Against eight measured equilibria, ωB97M-V's net reactions are 28 kJ/mol (109%) too favourable for the four in which HF replaces a borate's OH, and 6 (47%) off on average for the rest. Against the NBS tables (Wagman et al., J. Phys. Chem. Ref. Data 11, Suppl. 2, 1982), ωB97M-V in SMD hydrates a lone HF 14 kJ/mol (43%) too weakly, and a water 4 kJ/mol (16%) too strongly, which by itself makes the side with HF too high.", "smiles": "F + [SiH3][SiH2][SiH3] >> F[SiH2][SiH3] + [SiH4]", "free_energy_at_25_C_kJ_per_mol": {"ωB97M-V": -104.9, "PBE0-D3(BJ)": -81.4, "r²SCAN-D4": -97.3, "LC-ωPBE-D3(BJ)": -89.7, "CCSD(T)": -98.3, "ωB97M-V in C-PCM": -106.2}, "energy_without_thermal_terms_by_ωB97M-V_kJ_per_mol": -98.1}, "other_saddles_or_held_points": {"about": "These are the structures' own B3LYP-D4 energies, with no thermal terms, above the reactants' complex. None is on the paths above.", "list": [{"between": ["intermediate 1", "an intermediate with the bond broken and a new group on the centre"], "is_a_saddle": false, "energy_kJ_per_mol": 91.5, "changing_bonds_ang": ["Si–Si 4.22"]}, {"between": ["the reactants' complex", "an intermediate with the bond broken and a new group on the centre"], "is_a_saddle": true, "energy_kJ_per_mol": 103.5, "changing_bonds_ang": ["Si–Si 2.91"]}]}, "starts_in_the_search": 10320, "series": ["Si–SiH₃, with H or SiH₃ on the centre, in which what changes is the number of SiH₃ groups on the centre", "Si(SiH₃)–SiH₃, with H or OH on the centre, in which what changes is the number of OH groups on the centre", "Si(SiH₃)–SiH₃, with H or F on the centre, in which what changes is the number of F groups on the centre", "MH₂ with two M′H₃ groups, one of which leaves, in which what changes is the elements M and M′", "SiH₂(SiH₃)–SiH₃ with each etchant"], "structures_ang": {"the separate cluster": ["Si 0.111 -1.782 0.814", "Si -0.860 0.305 0.353", "Si 0.521 1.559 -1.073", "H 0.327 -2.533 -0.451", "H 1.427 -1.596 1.481", "H -0.759 -2.597 1.703", "H -2.189 0.105 -0.289", "H -1.071 1.049 1.626", "H -0.070 2.893 -1.359", "H 0.709 0.839 -2.360", "H 1.854 1.757 -0.445"], "the reactants' complex": ["Si -0.557 -0.218 1.663", "Si -0.203 -1.659 -0.155", "Si 2.091 -1.803 -0.630", "F -2.495 3.298 0.944", "F -1.986 1.929 -0.832", "O 0.487 1.796 -1.713", "H -2.003 0.022 1.906", "H 0.123 1.084 1.445", "H 0.023 -0.841 2.884", "H -0.943 -1.190 -1.357", "H -0.710 -3.016 0.194", "H 2.656 -0.451 -0.880", "H 2.347 -2.649 -1.826", "H 2.808 -2.401 0.528", "H -0.433 1.838 -1.345", "H 1.051 1.605 -0.949", "H -2.256 2.657 0.123"], "saddle 1": ["Si 2.196 0.275 0.875", "Si 0.760 -1.499 0.359", "Si -0.517 -1.360 -1.596", "F -3.520 2.215 -0.393", "F -0.821 -0.316 1.311", "O -1.202 1.887 0.226", "H 3.332 -0.210 1.714", "H 2.802 0.793 -0.387", "H 1.597 1.437 1.585", "H 0.349 -2.439 1.433", "H 1.860 -2.366 -0.276", "H -0.867 -2.728 -2.080", "H -1.787 -0.590 -1.515", "H 0.310 -0.736 -2.671", "H -1.045 0.989 0.695", "H -2.552 2.080 -0.119", "H -0.896 2.570 0.841"], "intermediate 1": ["Si 2.212 0.270 0.862", "Si 0.684 -1.446 0.404", "Si -0.480 -1.375 -1.627", "F -3.602 2.229 -0.288", "F -0.768 -0.366 1.257", "O -1.248 1.921 0.253", "H 3.320 -0.232 1.729", "H 2.854 0.707 -0.413", "H 1.680 1.496 1.520", "H 0.332 -2.446 1.450", "H 1.809 -2.314 -0.238", "H -0.855 -2.754 -2.065", "H -1.730 -0.564 -1.663", "H 0.417 -0.836 -2.691", "H -1.060 1.024 0.674", "H -2.632 2.101 -0.050", "H -0.935 2.584 0.887"], "saddle 2": ["Si 1.229 1.058 -1.606", "Si 1.819 -0.438 0.107", "Si -1.466 -1.683 0.006", "F 3.465 -0.343 0.208", "F -1.096 1.595 3.040", "O -1.097 1.302 0.703", "H 2.266 0.931 -2.670", "H 1.259 2.456 -1.107", "H -0.090 0.765 -2.211", "H 1.547 -1.860 -0.206", "H 1.346 -0.094 1.464", "H -1.069 -2.234 -1.343", "H -0.981 -2.769 0.937", "H -2.957 -1.942 0.002", "H -1.114 1.461 1.935", "H -1.162 0.102 0.417", "H -1.900 1.693 0.323"], "the products' complex": ["Si 1.069 0.165 -1.577", "Si -0.708 -1.355 -1.306", "Si 1.096 0.113 2.425", "F -1.822 0.086 -1.565", "F 0.347 -2.743 -1.068", "O -2.316 2.007 0.237", "H 1.005 0.828 -2.914", "H 0.991 1.265 -0.572", "H 2.434 -0.425 -1.457", "H -1.341 -1.994 -2.493", "H -1.339 -1.553 0.027", "H 1.136 -0.422 3.810", "H 2.063 1.231 2.303", "H 1.457 -0.963 1.472", "H -1.686 1.865 0.959", "H -0.271 0.603 2.129", "H -2.115 1.291 -0.408"]}, "run_times": ["search by a learned potential (OrbMol-v2) plus a model of solvation, 2 runs (11 to 17 atoms): 46 to 1,402 s each on 16 vCPUs (AMD EPYC, Intel Xeon).", "convergence of saddles, with the descents to their ends, by B3LYP-D4 in C-PCM water, in PySCF, 5 runs (17 atoms): 263 to 2,613 s each on 4 vCPUs (AMD EPYC).", "relaxation of the lowest candidates by B3LYP-D4 in C-PCM water, in PySCF, 8 runs (2 to 17 atoms): 12 to 252 s each on 4 vCPUs (AMD EPYC, Intel Xeon).", "vibrations by B3LYP-D4 in C-PCM water, in PySCF, 5 runs (17 atoms): 141 to 194 s each on 16 vCPUs (AMD EPYC, Intel Xeon).", "vibrations by B3LYP-D4 in C-PCM water, in PySCF, 5 runs (2 to 11 atoms): 7 to 121 s each on 4 vCPUs (AMD EPYC).", "search by a learned potential (OrbMol-v2) plus a model of solvation, 4 runs (2 to 8 atoms): 11 to 308 s each on 4 vCPUs (AMD EPYC).", "def2-TZVPD single points in PySCF, in four functionals in SMD water, and in ωB97M-V also in C-PCM and a vacuum, 10 runs (2 to 17 atoms): 11 to 436 s each on 4 vCPUs (AMD EPYC, Intel Xeon)."]}